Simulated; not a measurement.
{"formula": "La2PtSn3", "space_group": "Cm", "property": "relaxed structure and formation energy", "method": {"name": "r²SCAN", "program": "dft", "known_error": "On alloys and other crystals with few anions or none in our tests, it missed measured formation enthalpies by 0.05 eV per atom and volumes by 1.5% on average. Its competing phases and elements may have used any of our builds. Put on one zero, their energies agreed within 0.13 meV per atom in nine of ten, but about one magnetic run in fifty ended in another state."}, "notes": ["A learned potential took the relaxation's first steps, and DFT finished it. No distortion of lower symmetry was looked for, except any that an order of spins or orbitals brings, so the crystal may be unstable against one.", "The values with spin–orbit coupling rest on a further run, with no atom moved. All the others leave it out.", "The hull is built from a list of measured and predicted phases of these elements, in the same method. Most of those were relaxed by a learned potential and then loosely by DFT, which in a few left the potential's cell as it was.", "In our tests the cohesive energies of 22 transition metals missed by 0.4 eV per atom on average, and a compound carries its elements' errors in proportion.", "The states at the Fermi level are averaged over about 0.1 eV.", "A label such as La1 counts that element's sites, in the structure's order.", "The formation energy is relative to double hcp La, fcc Pt and grey Sn.", "Our list of phases has no other structure of this formula, so none was compared.", "r²SCAN puts grey tin, the reference for Sn, about 0.1 eV per atom too far below white tin, the metal (against the real difference in Mehl et al., arXiv:2010.07168). So a metal's formation energy can be about 0.1 eV too high for each Sn atom, as our fit to measured intermetallics also finds, with a wide scatter. That changes its energy above the hull only where elemental Sn is a competing phase."], "values": {"formation_energy_eV_per_atom": -0.885, "energy_above_hull_meV_per_atom": 70, "cohesive_energy_eV_per_atom": 4.77, "band_gap_eV": 0.0, "states_at_fermi_level_per_eV_per_atom": 0.36, "unenhanced_sommerfeld_coefficient_mJ_per_K2_per_mol_of_atoms": 0.85, "density_g_per_cm3": 8.62, "volume_Å3_per_atom": 26.62, "magnetic_order": "none", "formation_energy_with_spin_orbit_eV_per_atom": -0.879, "band_gap_with_spin_orbit_eV": 0.0, "states_at_fermi_level_with_spin_orbit_per_eV_per_atom": 0.36, "dimensions_of_bonding": 3, "is_polar": true, "nearest_neighbours_Å": {"Pt–Sn": 2.67, "La–Pt": 3.21, "La–Sn": 3.24}, "neighbours": {"La1": "9 Sn at 3.37 to 3.73 Å, 3 Pt (2 at 3.49 and 1 at 3.73 Å) and 4 La (1 at 3.83 and 3 at 4.09 Å)", "La2": "3 Pt (1 at 3.21 and 2 at 3.55 Å), 8 Sn at 3.24 to 3.67 Å and 4 La (1 at 3.83 and 3 at 4.09 Å) [1 more Sn at 4.28 Å]", "Pt": "4 Sn (2 at 2.67, 1 at 2.69 and 1 at 2.78 Å) and 6 La at 3.21 to 3.73 Å", "Sn1": "1 Pt at 2.78 Å, 3 Sn (2 at 3.04 and 1 at 3.37 Å) and 6 La at 3.38 to 3.73 Å", "Sn2": "1 Pt at 2.69 Å, 3 Sn (2 at 3.04 and 1 at 3.13 Å) and 5 La (2 at 3.24, 2 at 3.37 and 1 at 3.48 Å)", "Sn3": "2 Pt at 2.67 Å (124° apart), 2 Sn at 3.13 and 3.37 Å and 6 La at 3.37 to 3.67 Å"}, "lowest_mixture_of_other_formulas": [{"formula": "La2Sn3", "space_group": "P-1", "share_of_atoms": 0.417, "formation_energy_eV_per_atom": -0.837, "structure_is_from": "the Materials Project"}, {"formula": "LaPtSn2", "space_group": "Immm", "share_of_atoms": 0.333, "formation_energy_eV_per_atom": -0.95, "structure_is_from": "Alexandria"}, {"formula": "LaPtSn", "space_group": "P-62m", "share_of_atoms": 0.25, "formation_energy_eV_per_atom": -1.159, "structure_is_from": "the Materials Project"}], "energy_above_that_mixture_meV_per_atom": 70}, "structure": {"cell": {"a": 11.694, "b": 4.721, "c": 7.599, "beta": 130.41}, "sites": [["La", "2a", 0, 0, 0], ["La", "2a", 0.1257, 0, 0.6077], ["Pt", "2a", 0.3866, 0, 0.5759], ["Sn", "2a", 0.3912, 0, 0.2146], ["Sn", "2a", 0.6819, 0, 0.9478], ["Sn", "2a", 0.7465, 0, 0.4177]], "relaxed_in": "r²SCAN", "before_relaxation": {"source": "a calculated one from the Alexandria database", "space_group": "Cm", "cell": {"a": 11.649, "b": 4.751, "c": 7.585, "beta": 130.21}, "sites": [["La", "2a", 0, 0, 0], ["La", "2a", 0.1253, 0, 0.6104], ["Pt", "2a", 0.3856, 0, 0.5802], ["Sn", "2a", 0.3953, 0, 0.2189], ["Sn", "2a", 0.6843, 0, 0.9518], ["Sn", "2a", 0.7432, 0, 0.4172]]}}, "notes_on_the_results": {"notes": ["No lower state came from starting with parallel or opposed spins."]}, "run_times": {"relaxation_and_ground_state": ["The learned potential PET-MAD, first guess at the structure, which DFT may not use (6 atoms): 11 s on 4 vCPUs (Intel Xeon).", "r²SCAN single point, 8 runs (6 atoms): from 17 s (240 k-points, light settings) to 45 s (576 k-points) on 4 vCPUs, summing to 3.8 min.", "r²SCAN single point, 4 runs (12 atoms, 120 k-points, spin-polarised, light settings): 20 to 31 s each on 16 vCPUs (AMD EPYC), summing to 93 s.", "r²SCAN relaxation (6 atoms, 256 k-points, 6 steps): 15 s on 16 vCPUs (AMD EPYC).", "r²SCAN single point with band energies (6 atoms, 288 k-points, bands at 386 k-points): 16 s on 16 vCPUs (AMD EPYC).", "r²SCAN single point with density of states (6 atoms, 144 k-points, 1,152-point k-mesh for the density of states): 16 s on 16 vCPUs (AMD EPYC).", "r²SCAN+SOC single point with density of states (6 atoms, 144 k-points, 1,152-point k-mesh for the density of states): 42 s on 16 vCPUs (AMD EPYC).", "Together these used 64 vCPU-minutes."]}}